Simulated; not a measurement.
{"formula": "EuLu2S3", "space_group": "P-3m1", "property": "magnetic ground state among collinear orders", "method": {"name": "r²SCAN", "program": "dft", "known_error": "On compounds whose moments are Eu's in our tests, it told rightly whether a magnet has a net moment or is an antiferromagnet in 40 of 65, gave a net moment to 25 of the 51 antiferromagnets, and gave moments to all 6 that have no magnetic order. Its competing phases and elements may have used any of our builds. Put on one zero, their energies agreed within 0.13 meV per atom in nine of ten, but about one magnetic run in fifty ended in another state."}, "notes": ["The moments are spins alone, and a site's is that within a sphere whose radius is about 0.4 of its atom's shortest bond.", "The polarisation is averaged over about 0.1 eV.", "Eu's filled 4f levels lie too high, and can add states of one spin at the Fermi level, so the polarisation may be far too large.", "r²SCAN puts Eu's filled 4f levels too high, which narrows the gap of a compound of divalent Eu or closes it, and its volume can be 5% too small.", "r²SCAN can choose the wrong magnetic order in a metal."], "caution": "Some of these results are doubtful; see the notes after them.", "values": {"magnetic_order": "ferromagnetic", "kind_of_order_is_decided_in_this_method": false, "net_moment_μB_per_formula_unit": 7.04, "magnetisation_T": 0.65, "site_moments_μB": {"Eu": 6.79}, "spin_polarisation_at_fermi_level_percent": 15, "list_of_orders": [{"order": "parallel spins", "energy_meV_per_magnetic_atom": 0}, {"order": "spins opposed in none of the Eu–Eu pairs at 3.88 Å, none at 6.72 Å and all at 9.63 Å", "energy_meV_per_magnetic_atom": 1.5}, {"order": "spins opposed in 1/3 of the Eu–Eu pairs at 3.88 Å, 2/3 at 6.72 Å and all at 9.63 Å", "energy_meV_per_magnetic_atom": 5.4}, {"order": "spins opposed in 2/3 of the Eu–Eu pairs at 3.88 Å, 1/3 at 6.72 Å and all at 9.63 Å", "energy_meV_per_magnetic_atom": 13.2}]}, "structure": {"cell": {"a": 3.88, "c": 9.635}, "sites": [["Eu", "1a", 0, 0, 0], ["Lu", "2d", "1/3", "2/3", 0.3431], ["S", "1b", 0, 0, 0.5], ["S", "2d", "1/3", "2/3", 0.8127]], "relaxed_in": "r²SCAN", "starting_structure": "a calculated one from the Open Quantum Materials Database"}, "ground_state": {"method": "r²SCAN", "program": "dft", "energy_above_hull_meV_per_atom": 5}, "notes_on_the_results": {"notes": ["By their coarse meshes of k-points, the list's energies can be several meV off.", "The magnetic order is undecided, since the lowest states are too close to rank with confidence. One of them has opposed spins and no net moment, and the values are for another.", "This is the lowest state found from ten collinear starts. The list's distances and energies, per Eu, are from rougher runs with fewer k-points, on the structure relaxed from parallel spins. With the two compared states relaxed and with the full k-points, the best other state lies 0.5 meV per Eu higher. The list leaves out further states, from +16.6 up."]}}